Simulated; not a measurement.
{"formula": "Hf4ZrC5", "space_group": "I4/m", "property": "orbital make-up of the electronic states", "method": {"name": "r²SCAN, with Löwdin's projections of the states", "program": "our DFT code", "known_error": "In our tests on 61 crystals, our DFT code and VASP agreed within 0.05 eV on a centre and 1 point on a share nine times in ten, but another choice of orbitals often changes a share by 10 to 60% of itself, and typically moves a centre by 0.1 eV, or by 0.3 for an early metal's d and 0.7 for a metal's p."}, "notes": ["Our DFT code projects the states on free atoms' orbitals, made orthogonal by Löwdin's method, and our own script averages over energy, so counts and shares are approximate.", "A shell's centre is the mean energy of the middle 80% of its filled states, over all its element's atoms, and its marks are the means around their 10% and 90% points. Its count includes its share of the bonds, so a formally empty shell has one too.", "Energies are from the Fermi level, and states are counted down to −17 eV. A shell may have gaps between its marks, so its centre is a mean and needn't be a level. Weight in a distant band can pull a mark far out, and the centre too.", "Densities of states are of both spins, and are converged to about 5%, except beside narrow peaks and in dips. Those at the Fermi level are averaged over about 0.1 eV, so beside a steep edge they take in its tail.", "The rest of the states lies in shells that aren't named, such as most elements' outer s, or in no orbital, as between the atoms. Most metals' empty p shells aren't projected on, so their neighbours' counts and shares take in part of that weight.", "These states are calculated without spin–orbit coupling, which would split Hf 5d."], "structure": {"cell": {"a": 7.36, "c": 4.654}, "sites": [["Hf", "8h", 0.1998, 0.3997, 0], ["Zr", "2a", 0, 0, 0], ["C", "2b", 0, 0, 0.5], ["C", "8h", 0.1007, 0.6982, 0]], "relaxed_in": "r²SCAN", "starting_structure": "a calculated one from the Alexandria database"}, "values": {"filled_shells": {"Hf 5d": {"electrons_per_atom": 2.8, "centre_eV": null, "lower_mark_eV": null, "upper_mark_eV": -1.5}, "Zr 4d": {"electrons_per_atom": 2.7, "centre_eV": null, "lower_mark_eV": null, "upper_mark_eV": -1.5}, "C 2p": {"electrons_per_atom": 3.3, "centre_eV": -2.78, "lower_mark_eV": -4.7, "upper_mark_eV": -1.2}}, "states_at_the_fermi_level_per_eV_per_atom": 0.12, "mean_states_per_eV_per_atom_in_ranges_from_the_fermi_level": {"−1.5 to 0 eV": 0.24, "−0.3 to 0 eV": 0.11, "0 to 0.3 eV": 0.12, "0 to 1.5 eV": 0.16}, "shares_at_the_fermi_level_percent": {"C 2p": 65, "Hf 5d": 24, "Zr 4d": 7, "the rest": 4}, "states_at_the_fermi_level_per_eV_per_atom_of_its_element": {"Hf 5d": 0.072, "Zr 4d": 0.085, "C 2p": 0.15}}, "ground_state": {"method": "r²SCAN", "program": "our DFT code", "energy_above_hull_meV_per_atom": 3, "magnetic_order": "none"}, "notes_on_the_results": {"notes": ["Part of Hf 5d lies far down, among the s bands, which pull its lower mark down to −10.3 eV, and can pull its centre too, which comes out at −3.69 eV, so neither is given as a value.", "Part of Zr 4d lies far down, among the s bands, which pull its lower mark down to −9.6 eV, and can pull its centre too, which comes out at −3.46 eV, so neither is given as a value.", "Within 1.5 eV of the Fermi level the density of states, per eV and atom and averaged over about 0.1 eV, is highest (0.43) at the lower end of that range. Within 1.5 eV of the Fermi level it is lowest (0.11) at −0.15 eV."]}, "run_times": {"this_property": ["Our DFT code, r²SCAN single point with density of states (10 atoms, 9×9×9 k-mesh, 17×17×17 k-mesh for the density of states): 33 s on 16 vCPUs (AMD EPYC)."]}}